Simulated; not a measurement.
{"formula": "La3Ag2Zn3", "space_group": "Cmcm", "property": "orbital make-up of the electronic states", "method": {"name": "r²SCAN, with Löwdin's projections of the states", "program": "our DFT code", "known_error": "In our tests on 61 crystals, our DFT code and VASP agreed within 0.05 eV on a centre and 1 point on a share nine times in ten, but another choice of orbitals often changes a share by 10 to 60% of itself, and typically moves a centre by 0.1 eV, or by 0.3 for an early metal's d and 0.7 for a metal's p."}, "notes": ["Our DFT code projects the states on free atoms' orbitals, made orthogonal by Löwdin's method, and our own script averages over energy, so counts and shares are approximate.", "A shell's centre is the mean energy of the middle 80% of its filled states, over all its element's atoms, and its marks are the means around their 10% and 90% points. Its count includes its share of the bonds, so a formally empty shell has one too.", "In our tests against measurement (in arXiv:1505.05245 and arXiv:2007.11150), r²SCAN put the d states of Zn and Cd 1.6 to 3.2 eV too high.", "Energies are from the Fermi level, and states are counted down to −12 eV, or −17 for La 5d and Zn 3d. A shell may have gaps between its marks, so its centre is a mean and needn't be a level. Weight in a distant band can pull a mark far out, and the centre too.", "Densities of states are of both spins, and are converged to about 5%, except beside narrow peaks and in dips. Those at the Fermi level are averaged over about 0.1 eV, so beside a steep edge they take in its tail.", "The rest of the states lies in shells that aren't named, such as most elements' outer s, or in no orbital, as between the atoms. Most metals' empty p shells aren't projected on, so their neighbours' counts and shares take in part of that weight.", "The d shell of La is wide enough to take in part of the neighbours' states, so its weight in the filled states and at the Fermi level can be too high.", "The f shell of La is empty in the free atom, so its count is mixed in from other states, and its weight in the filled states and at the Fermi level depends much on the projection."], "values": {"filled_shells": {"La 5d": {"electrons_per_atom": 2.5, "centre_eV": -1.72, "lower_mark_eV": -5.2, "upper_mark_eV": -0.2}, "La 4f": {"electrons_per_atom": 0.2, "centre_eV": -1.31, "lower_mark_eV": -5.3, "upper_mark_eV": -0.1}, "Ag 4d": {"electrons_per_atom": 9.7, "centre_eV": -5.26, "lower_mark_eV": -5.9, "upper_mark_eV": -4.7}, "Zn 3d": {"electrons_per_atom": 9.9, "centre_eV": -7.33, "lower_mark_eV": -7.6, "upper_mark_eV": -7.1}}, "states_at_the_fermi_level_per_eV_per_atom": 0.97, "mean_states_per_eV_per_atom_in_ranges_from_the_fermi_level": {"−1.5 to 0 eV": 0.62, "−0.3 to 0 eV": 0.69, "0 to 0.3 eV": 1.05, "0 to 1.5 eV": 0.89}, "shares_at_the_fermi_level_percent": {"La 5d": 61, "La 4f": 7, "Ag 4d": 2, "the rest": 30}, "states_at_the_fermi_level_per_eV_per_atom_of_its_element": {"La 5d": 1.58, "La 4f": 0.17, "Ag 4d": 0.064, "Zn 3d": 0.012}}, "structure": {"cell": {"a": 4.73, "b": 10.671, "c": 15.517}, "sites": [["La", "4c", 0, 0.1175, 0.25], ["La", "8f", 0, 0.3975, 0.1032], ["Ag", "8f", 0, 0.3043, 0.6], ["Zn", "4c", 0, 0.8267, 0.25], ["Zn", "8f", 0, 0.1059, 0.0404]], "relaxed_in": "r²SCAN", "starting_structure": "a calculated one from the Alexandria database"}, "ground_state": {"method": "r²SCAN", "program": "our DFT code", "energy_above_hull_meV_per_atom": 25, "magnetic_order": "none"}, "notes_on_the_results": {"notes": ["Within 1.5 eV of the Fermi level the density of states, per eV and atom and averaged over about 0.1 eV, is highest (1.14) at the upper end of that range. Within 1.5 eV of the Fermi level it is lowest (0.32) at the lower end of that range."]}, "run_times": {"this_property": ["Our DFT code, r²SCAN single point with density of states (16 atoms, 192 k-points, 1,125-point k-mesh for the density of states): 79 s on 16 vCPUs (AMD EPYC)."]}}